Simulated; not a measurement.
{"material": "amorphous SiO₂/largely crystalline HfO₂ with an oxide layer of 50% Ge and 50% Li, at 3.6×10¹⁴ cations/cm²", "family": "thinner and thicker dipole layers between amorphous silica and largely crystalline hafnia", "design": {"dopant": "Li", "codopant": "Ge", "share": 50, "cations": 4}, "added_cations_1e14_per_cm2": {"Ge": 1.81, "Li": 1.81}, "method": "Learned potentials made this structure. NEP89 quenched the two films, and PET-MAD relaxed them, and then, with every mass set to 25 u, melted the middle of the stack at 5000 K, held it at 3200 K for 4.5 ps, cooled it to 1400 K in 9 ps and then to 100 K, and relaxed it. r²SCAN at 500 eV (PAW, Γ point, dipole correction) then relaxed it for up to 12 steps, towards 0.12 eV/Å. Atoms tagged 0 stayed where the potentials put them, and those tagged 2 moved as one body. The undoped stacks' and crystalline oxides' values were calculated beforehand in the DFT code, with the same PAW files. A threshold shift is the vacuum step of a blank, which is the same stack with a layer of HfO₂, less this stack's. The blank's layer has as many cations as this one. What HSE06 adds to the blank is taken from a blank with eight. No cell was tested for whether bonds still join the silica to the hafnia.", "check_against_measurements": "At this dose the method failed its check. With La, Al and Y, mean shifts from the blank were 0.165 V off, where predicting no shift gives 0.166, though the three came out in the measured order. From the stack with no layer, which wasn't the check's zero, they were 0.05 V off. The measured values were interpolated or scaled from other doses, and the other elements and quantities are unchecked at this one. No measured shift was compared for Ge. No measured shift was compared for Li.", "limits": "There is no silicon channel, gate metal or fixed charge, and the layer was put at the interface by hand. The potentials have no explicit long-range electrostatics. PET-MAD's energies favour large dipoles more than r²SCAN's do, so it probably exaggerates differences between layers. The slab's free faces can set its gap. The melt's height is fixed by an assumed volume for each oxide, which the added thickness mostly repeats.", "note": "This is one small glass. Its step scatters from glass to glass by 0.6 to 1.2 V, depending on the layer, so only the mean of many is a prediction. A state's shares are as the DFT code divides it among the atoms, and another division would give other shares.", "zero_of_the_shifts": "The blank only adds HfO₂ to HfO₂, which should shift nothing, yet its vacuum step lies 0.21 ± 0.05 V from that of the stack with no layer, for an unknown cause. So the zero of these shifts is unsure by about that much, and those from the blank were mostly more negative than the measured ones.", "threshold_shift_of_all_cells_V": {"mean": -0.476, "standard_error": 0.076, "cells": 126, "mean_from_the_stack_with_no_layer": -0.257}, "r2SCAN": {"vacuum_step_hafnia_less_silica_eV": -1.654, "slab_gap_eV": 3.607, "highest_filled_state_shares": {"O": 0.93, "Si": 0.05, "Hf": 0.0, "Ge": 0.0, "Li": 0.02}, "lowest_empty_state_shares": {"O": 0.43, "Si": 0.0, "Hf": 0.53, "Ge": 0.04, "Li": 0.0}, "threshold_shift_V": -0.239, "largest_force_left_eV_per_angstrom": 0.099, "dopants": {"Ge": {"effective_coordination_number": 4.24, "oxygen_bond_angstrom": 1.796, "share_of_its_oxygens_on_Si": 0.0, "share_of_its_oxygens_on_Hf": 0.75}, "Li": {"effective_coordination_number": 2.64, "oxygen_bond_angstrom": 1.868, "share_of_its_oxygens_on_Si": 0.83, "share_of_its_oxygens_on_Hf": 0.0}}, "Si_O_Si_bridges": 47, "oxygens_on_one_Si": 3, "O_O_bonds": 0}, "structure_from_the_learned_potentials": {"cell_angstrom": [10.5, 10.5, 27.0], "elements": "O O O Si O Si O Si O O O Si Si O Si O Si O O Si O O O Si Si O O O Si Si O Si O Si O Si O Si O Si O O Si O Si O O O O Si O O O O O O O O O O Si O Si O Si O O O O O Si O O O O O Hf O Hf Hf Hf Hf O O O O Hf O O Hf O O Hf O O Hf O O Hf O O O Hf O O O O Hf O Hf Hf O O O Hf O Hf O Hf O Hf O O Hf O O O O O O O O O O Hf Hf O Hf O Hf O O Hf O O O Ge O O Li Li Ge O", "tags": "000101100101110000010110110111000110101010011011010010101100001101010001111121112211212122222212221121112121221222111212111222212112112122122112111111111", "positions_angstrom": [[5.747, 2.725, 7.404], [1.735, 3.892, 5.436], [0.318, 4.396, 7.582], [6.283, 2.964, 8.945], [6.294, 5.914, 7.264], [2.642, 7.782, 12.928], [1.742, 3.837, 9.818], [0.259, 4.372, 5.955], [9.318, 0.576, 5.174], [8.201, 1.113, 11.723], [5.131, 6.697, 5.168], [0.022, 8.658, 11.365], [0.632, 4.826, 9.075], [0.205, 2.3, 11.946], [8.843, 1.992, 5.834], [10.344, 5.91, 5.551], [7.461, 5.685, 8.366], [9.013, 8.357, 5.814], [1.593, 8.544, 7.538], [7.707, 7.939, 10.706], [6.5, 4.325, 5.213], [5.234, 8.746, 9.834], [10.379, 10.165, 11.96], [5.953, 2.95, 5.815], [1.419, 7.942, 8.998], [3.941, 8.543, 12.274], [3.918, 0.04, 8.401], [10.097, 4.509, 10.33], [2.183, 4.778, 13.127], [4.072, 8.913, 8.752], [9.634, 3.344, 5.344], [9.035, 6.769, 6.016], [1.346, 0.962, 8.206], [0.853, 3.758, 11.279], [5.789, 10.496, 11.572], [6.416, 5.857, 5.635], [0.287, 8.767, 9.776], [2.049, 9.017, 6.055], [6.876, 1.486, 9.478], [10.226, 0.905, 8.237], [7.429, 6.692, 9.69], [4.352, 7.884, 7.507], [3.193, 3.701, 6.164], [1.131, 6.363, 9.055], [5.284, 8.938, 11.458], [0.735, 9.336, 5.198], [2.843, 8.317, 9.643], [6.881, 7.555, 15.999], [9.304, 1.963, 7.403], [7.108, 0.438, 10.681], [8.743, 6.346, 7.588], [9.842, 10.011, 7.51], [2.978, 6.162, 13.033], [4.4, 3.028, 5.25], [9.178, 7.722, 11.453], [3.531, 5.275, 6.645], [5.198, 3.506, 9.914], [0.635, 4.903, 12.541], [7.236, 1.981, 5.499], [2.794, 10.474, 6.163], [9.833, 9.723, 5.91], [7.792, 6.409, 5.06], [9.765, 1.048, 11.356], [7.79, 9.501, 10.159], [3.943, 6.858, 6.271], [9.873, 1.122, 9.772], [7.516, 4.09, 8.683], [1.281, 7.892, 12.021], [2.828, 7.73, 5.457], [3.059, 2.506, 7.286], [2.815, 0.906, 7.515], [9.516, 7.65, 15.85], [2.319, 2.712, 18.312], [2.277, 8.349, 14.361], [7.382, 2.695, 16.381], [4.012, 8.155, 16.383], [0.502, 5.595, 21.509], [0.85, 2.457, 16.319], [9.3, 3.808, 16.423], [0.614, 1.164, 17.869], [2.254, 8.26, 20.404], [7.501, 5.596, 21.509], [0.486, 5.076, 16.343], [2.391, 0.201, 17.75], [7.503, 6.848, 19.926], [5.816, 0.226, 18.047], [9.252, 8.259, 20.407], [5.742, 2.756, 18.314], [7.5, 4.124, 20.122], [5.749, 3.008, 20.411], [0.501, 9.374, 20.122], [9.25, 4.448, 21.936], [7.503, 0.344, 21.515], [7.5, 1.598, 19.934], [4.092, 2.792, 16.351], [0.502, 0.343, 21.516], [5.756, 9.696, 21.937], [2.252, 4.446, 21.939], [2.352, 4.041, 16.7], [0.38, 9.931, 16.459], [7.504, 9.377, 20.118], [5.797, 8.008, 18.288], [7.492, 6.539, 17.867], [7.703, 5.214, 16.078], [5.747, 1.64, 21.888], [1.837, 0.645, 14.563], [2.25, 6.888, 21.877], [0.449, 6.509, 17.823], [5.752, 6.891, 21.879], [4.0, 5.596, 21.507], [5.738, 3.984, 16.709], [3.998, 4.123, 20.119], [9.25, 9.695, 21.94], [9.253, 1.638, 21.888], [2.449, 9.672, 15.83], [9.213, 8.054, 18.246], [5.728, 9.225, 16.647], [2.249, 1.636, 21.89], [0.906, 2.306, 14.236], [5.749, 4.45, 21.933], [4.072, 1.355, 17.764], [2.215, 5.441, 18.14], [4.308, 0.094, 16.02], [2.25, 3.006, 20.414], [0.501, 6.847, 19.924], [4.002, 6.848, 19.924], [2.254, 9.694, 21.935], [5.845, 5.44, 18.07], [9.254, 6.889, 21.881], [7.719, 10.055, 16.39], [2.072, 7.895, 18.135], [0.501, 1.596, 19.932], [9.334, 2.682, 18.151], [8.276, 6.159, 13.507], [9.25, 3.008, 20.413], [3.87, 6.734, 17.78], [3.999, 1.597, 19.932], [5.754, 8.26, 20.405], [9.189, 5.462, 18.116], [4.004, 0.343, 21.515], [4.006, 9.376, 20.121], [9.295, 0.191, 18.149], [7.568, 1.294, 17.827], [0.502, 4.123, 20.122], [9.6, 2.933, 14.646], [2.152, 3.971, 14.541], [8.159, 6.743, 15.037], [6.528, 7.957, 11.846], [2.452, 3.53, 12.088], [9.43, 5.801, 12.167], [3.567, 3.484, 10.426], [9.287, 9.272, 16.882], [4.031, 5.266, 16.339]]}, "structure_after_r2SCAN": {"cell_angstrom": [10.5, 10.5, 27.0], "elements": "O O O Si O Si O Si O O O Si Si O Si O Si O O Si O O O Si Si O O O Si Si O Si O Si O Si O Si O Si O O Si O Si O O O O Si O O O O O O O O O O Si O Si O Si O O O O O Si O O O O O Hf O Hf Hf Hf Hf O O O O Hf O O Hf O O Hf O O Hf O O Hf O O O Hf O O O O Hf O Hf Hf O O O Hf O Hf O Hf O Hf O O Hf O O O O O O O O O O Hf Hf O Hf O Hf O O Hf O O O Ge O O Li Li Ge O", "tags": "000101100101110000010110110111000110101010011011010010101100001101010001111121112211212122222212221121112121221222111212111222212112112122122112111111111", "positions_angstrom": [[5.747, 2.725, 7.404], [1.735, 3.892, 5.436], [0.318, 4.396, 7.582], [6.267, 2.988, 8.943], [6.294, 5.914, 7.264], [2.684, 7.886, 12.964], [1.748, 3.951, 9.866], [0.259, 4.372, 5.955], [9.318, 0.576, 5.174], [8.181, 1.196, 11.702], [5.131, 6.697, 5.168], [0.046, 8.749, 11.384], [0.596, 4.864, 9.082], [0.194, 2.365, 11.938], [8.843, 1.992, 5.834], [10.344, 5.91, 5.551], [7.461, 5.685, 8.366], [9.013, 8.357, 5.814], [1.593, 8.544, 7.538], [7.726, 7.986, 10.665], [6.5, 4.325, 5.213], [5.247, 8.78, 9.824], [10.332, 10.24, 11.993], [5.953, 2.95, 5.815], [1.421, 7.976, 9.011], [3.967, 8.634, 12.272], [3.918, 0.04, 8.401], [10.058, 4.511, 10.325], [2.208, 4.886, 13.117], [4.077, 8.911, 8.749], [9.634, 3.344, 5.344], [9.035, 6.769, 6.016], [1.346, 0.962, 8.206], [0.825, 3.818, 11.298], [5.804, 10.535, 11.572], [6.416, 5.857, 5.635], [0.385, 8.898, 9.813], [2.049, 9.017, 6.055], [6.85, 1.514, 9.462], [10.226, 0.905, 8.237], [7.426, 6.717, 9.675], [4.352, 7.884, 7.507], [3.193, 3.701, 6.164], [1.016, 6.424, 9.077], [5.307, 8.978, 11.443], [0.735, 9.336, 5.198], [2.871, 8.261, 9.635], [7.161, 7.734, 16.056], [9.304, 1.963, 7.403], [7.106, 0.485, 10.669], [8.743, 6.346, 7.588], [9.842, 10.011, 7.51], [3.011, 6.257, 12.962], [4.4, 3.028, 5.25], [9.221, 7.781, 11.352], [3.531, 5.275, 6.645], [5.184, 3.551, 9.904], [0.671, 5.026, 12.503], [7.236, 1.981, 5.499], [2.794, 10.474, 6.163], [9.833, 9.723, 5.91], [7.792, 6.409, 5.06], [9.751, 1.123, 11.358], [7.791, 9.558, 10.136], [3.943, 6.858, 6.271], [9.88, 1.148, 9.772], [7.516, 4.09, 8.683], [1.285, 8.03, 12.12], [2.828, 7.73, 5.457], [3.059, 2.506, 7.286], [2.815, 0.906, 7.515], [9.808, 7.81, 15.929], [2.569, 2.875, 18.335], [2.436, 8.413, 14.438], [7.644, 2.868, 16.425], [4.277, 8.298, 16.406], [0.764, 5.755, 21.542], [1.119, 2.591, 16.319], [9.572, 3.946, 16.43], [0.874, 1.328, 17.899], [2.515, 8.42, 20.437], [7.763, 5.756, 21.542], [0.729, 5.229, 16.381], [2.649, 0.359, 17.779], [7.764, 7.008, 19.958], [6.074, 0.393, 18.075], [9.513, 8.419, 20.44], [5.987, 2.921, 18.34], [7.761, 4.284, 20.154], [6.01, 3.168, 20.444], [0.762, 9.534, 20.154], [9.512, 4.608, 21.969], [7.764, 0.504, 21.548], [7.761, 1.758, 19.966], [4.341, 2.946, 16.366], [0.763, 0.503, 21.548], [6.018, 9.856, 21.969], [2.513, 4.606, 21.972], [2.597, 4.202, 16.714], [0.639, 10.103, 16.506], [7.766, 9.537, 20.151], [6.053, 8.172, 18.321], [7.76, 6.698, 17.905], [8.022, 5.397, 16.085], [6.008, 1.8, 21.92], [2.112, 0.755, 14.58], [2.511, 7.048, 21.91], [0.701, 6.675, 17.85], [6.013, 7.051, 21.912], [4.262, 5.756, 21.54], [5.986, 4.126, 16.734], [4.26, 4.283, 20.152], [9.511, 9.855, 21.972], [9.514, 1.798, 21.92], [2.702, 9.787, 15.882], [9.456, 8.226, 18.297], [5.993, 9.391, 16.682], [2.51, 1.796, 21.923], [1.164, 2.398, 14.235], [6.01, 4.61, 21.966], [4.322, 1.509, 17.784], [2.469, 5.602, 18.155], [4.554, 0.241, 16.06], [2.511, 3.166, 20.447], [0.763, 7.007, 19.957], [4.263, 7.008, 19.956], [2.515, 9.854, 21.967], [6.106, 5.601, 18.072], [9.515, 7.049, 21.914], [7.989, 10.226, 16.441], [2.323, 8.062, 18.144], [0.763, 1.756, 19.965], [9.614, 2.84, 18.169], [8.509, 6.487, 13.521], [9.511, 3.168, 20.446], [4.134, 6.878, 17.802], [4.26, 1.757, 19.965], [6.016, 8.42, 20.438], [9.451, 5.629, 18.17], [4.265, 0.503, 21.547], [4.268, 9.536, 20.153], [9.557, 0.353, 18.206], [7.833, 1.449, 17.866], [0.763, 4.283, 20.155], [9.864, 3.064, 14.661], [2.304, 4.142, 14.555], [8.446, 6.936, 15.095], [6.56, 8.002, 11.82], [2.41, 3.532, 12.172], [9.482, 5.916, 12.136], [3.553, 3.527, 10.462], [9.553, 9.435, 16.933], [4.274, 5.418, 16.365]]}, "run_times": ["melt and quench of 2 cells with the learned potential PET-MAD, 64 runs (153 atoms): 1,897 to 5,195 s each on 4 vCPUs (AMD EPYC, Intel Xeon).", "r²SCAN relaxation, 127 runs (153 atoms): 91 to 842 s each on 16 vCPUs (AMD EPYC, Intel Xeon).", "HSE06 single point, 4 runs (153 atoms): 380 to 517 s each on 16 vCPUs (AMD EPYC)."]}